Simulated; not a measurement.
{"formula": "HfTe", "space_group": "P4/nmm", "property": "plasma frequency and Fermi velocity", "method": {"name": "r²SCAN+rVV10", "program": "The DFT code and BoltzTraP2 26.3.1", "known_error": "In our tests on 28 metals, its plasma frequencies missed the measured ones by 13% in the median and were mostly too high, most of all in the magnets Fe and FeSn, at 1.7 and 2.6 times the measured."}, "notes": ["BoltzTraP2 interpolated the bands from 495 irreducible k-points. The sums over the Fermi surface are at 300 K, without spin–orbit coupling. The plasma frequency is Drude's, unscreened. All electrons are taken to have one mean free path λ, which isn't calculated. Correlations that make electrons heavier are left out."], "caution": "The crystal's structure or ground state is in some doubt; see the notes after the results.", "values": {"plasma_frequency_eV": 2.61, "rms_fermi_velocity_1e5_m_per_s": 3.53, "resistivity_times_mean_free_path_1e-16_ohm_m2": 27.2, "lowest_plasma_frequency_eV": 2.15, "highest_plasma_frequency_eV": 2.81, "resistivity_times_mean_free_path_along_best_axis_1e-16_ohm_m2": 23.1, "resistivity_times_mean_free_path_along_worst_axis_1e-16_ohm_m2": 41.9}, "structure": {"origin_choice": 2, "cell": {"a": 3.707, "c": 7.201}, "sites": [["Hf", "2c", 0.25, 0.25, 0.1197], ["Te", "2c", 0.25, 0.25, 0.6987]], "relaxed_in": "r²SCAN+rVV10", "starting_structure": "a calculated one from the Alexandria database"}, "ground_state": {"method": "r²SCAN+rVV10", "program": "dft", "energy_above_hull_meV_per_atom": 12, "magnetic_order": "none"}, "notes_on_the_results": {"notes": ["The plasma frequency is 2.81 eV in the ab plane and 2.15 along c, with a root mean square of 2.61. On their own k-mesh, these sums have 0.52 states per eV and atom at the Fermi level.", "The resistivity times λ is 23.1 × 10⁻¹⁶ Ω m² in the ab plane and 41.9 along c, with a harmonic mean of 27.2.", "The remaining notes are on the crystal's structure and ground state.", "Only estimates put some other structures of this formula higher, so one may still be lower. They rest partly on a stored DFT result in the DFT code's r²SCAN+D4, shifted by a fit to the scale of the DFT code's r²SCAN+rVV10, and partly on a structure that a learned potential relaxed, and DFT didn't."]}, "run_times": {"this_property": ["r²SCAN+rVV10 single point with band energies, 4 runs (4 atoms, 432 k-points): from 11 s (bands at 90 k-points) to 17 s (bands at 320 k-points) on 4 vCPUs (AMD EPYC), summing to 57 s.", "r²SCAN+rVV10 single point with band energies (4 atoms, 432 k-points, bands at 495 k-points): 10 s on 16 vCPUs (AMD EPYC).", "BoltzTraP2, band interpolation and Boltzmann transport, 3 runs (4 atoms, 3 bands): from 3 s (90 irreducible k-points) to 6 s (495 irreducible k-points) on 4 vCPUs (AMD EPYC), summing to 12 s.", "Together these used 7.3 vCPU-minutes."]}}